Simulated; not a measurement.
{"formula": "Cs3CuBr5", "space_group": "Ibam", "property": "effective masses", "method": {"name": "r²SCAN+rVV10 without spin–orbit coupling or phonons, as the bare bands' conductivity masses, averaged over each edge's carriers at 300 K", "program": "The DFT code and BoltzTraP2 26.3.1"}, "notes": ["A carrier's mass is the harmonic mean over directions.", "The distance to the next band is the least at one k-point, among the states within 0.1 eV of the edge.", "A density-of-states mass is that of one band with both spins which would hold as many carriers.", "The moments are held in their order, which a real crystal may have lost at 300 K. Another order, even of nearly the same energy, can halve or double a heavy mass.", "Values are capped at 50 mₑ. A heavier mass is only rough, and the interpolation's noise can make it far too light.", "Coordinates of k are in the reciprocal axes of the conventional cell.", "The remaining notes are on the crystal's structure and ground state.", "Without a U, the gap in r²SCAN+rVV10 of a compound with moments on an open d shell can be several times too narrow.", "r²SCAN+rVV10 can choose the wrong magnetic order, or give one to a crystal that really has none."], "caution": "Some of these results are doubtful; see the notes after them.", "values": {"electron_mass_mₑ": 24, "electron_masses_by_direction_mₑ": {"along c": 17, "along a": 20, "along b": "over 50"}, "electron_density_of_states_mass_mₑ": 9.0, "effective_density_of_conduction_states_at_300_K_per_cm3": 6.8e+20, "conduction_bottom_at": "near k = (0.6, 0, 0)", "distance_to_the_next_conduction_band_of_its_spin_eV": 0.0, "distance_to_the_conduction_bottom_of_the_other_spin_eV": 4.07, "hole_mass_mₑ": 3.0, "hole_masses_by_direction_mₑ": {"along c": 2.3, "along b": 2.4, "along a": 7.1}, "hole_density_of_states_mass_mₑ": 2.4, "effective_density_of_valence_states_at_300_K_per_cm3": 9.2e+19, "valence_top_at": "Γ", "distance_to_the_next_valence_band_of_its_spin_eV": 0.0, "distance_to_the_valence_top_of_the_other_spin_eV": 0.12}, "structure": {"cell": {"a": 9.321, "b": 9.536, "c": 15.259}, "sites": [["Cs", "4a", 0, 0, 0.25], ["Cs", "8j", 0.163, 0.343, 0], ["Cu", "4b", 0.5, 0, 0.25], ["Br", "4c", 0, 0, 0], ["Br", "16k", 0.1281, 0.3477, 0.3453]], "relaxed_in": "r²SCAN+rVV10", "starting_structure": "a calculated one from the Alexandria database"}, "ground_state": {"method": "r²SCAN+rVV10", "program": "dft", "energy_above_hull_meV_per_atom": 22, "magnetic_order": "ferromagnetic", "kind_of_order_is_decided_in_this_method": false}, "notes_on_the_results": {"notes": ["Electrons, whose edge lies at a point near k = (0.6, 0, 0): 17.3 mₑ along c, 20.1 along a and 52 along b, with a harmonic mean of 23.7. Their density-of-states mass, that of one band with both spins which would hold as many carriers as all their valleys do, is 9.01 mₑ. At the edge's own wavevector, the next band of its spin lies 0.06 eV higher. Among the states within 0.1 eV of the edge, that vertical distance falls to zero. The other spin's edge lies about 4.07 eV higher.", "The gap of these bands, 0.40 eV, is well under HSE06's, 1.64, but HSE06 can overstate the gaps of such compounds, so either may be the nearer.", "The remaining notes are on the crystal's structure and ground state.", "The crystal's relaxation began in space group I4/mcm with 18 atoms in the primitive cell, and didn't keep that symmetry.", "The magnetic order is undecided, since the lowest states are too close to rank with confidence.", "The gap depends on the order: in r²SCAN+rVV10 and on the same k-points, another state, with opposed spins and no net moment, has a gap that is 0.06 eV wider."], "on_the_method": {"known_error": "We have no test on magnets or on bands as narrow as its electrons' and holes', whose masses depend strongly on the functional, and whose real carriers often hop as small polarons."}}, "run_times": {"this_property": ["r²SCAN+rVV10 single point with band energies, 7 runs (18 atoms, 72 k-points, spin-polarised): from 23 s (bands at 1 k-point) to 2.6 min (bands at 320 k-points) on 16 vCPUs, summing to 7.8 min.", "BoltzTraP2, band interpolation and Boltzmann transport (18 atoms, 18 bands, 384 irreducible k-points): 8 s on 4 vCPUs (AMD EPYC).", "Together these used 2.1 vCPU-hours."]}}